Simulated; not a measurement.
{"formula": "Cs2Rb3Br3F2", "space_group": "I4/mmm", "property": "orbital make-up of the electronic states", "method": {"name": "r²SCAN+rVV10, with Löwdin's projections of the states", "program": "our DFT code", "known_error": "In our tests on 61 crystals, our DFT code and VASP agreed within 0.05 eV on a centre and 1 point on a share nine times in ten, but another choice of orbitals often changes a share by 10 to 60% of itself, and typically moves a centre by 0.1 eV, or by 0.3 for an early metal's d and 0.7 for a metal's p."}, "notes": ["Our DFT code projects the states on free atoms' orbitals, made orthogonal by Löwdin's method, and our own script averages over energy, so counts and shares are approximate.", "A shell's centre is the mean energy of the middle 80% of its filled states, over all its element's atoms, and its marks are the means around their 10% and 90% points. Its count includes its share of the bonds, so a formally empty shell has one too.", "What a shell has below the lowest energy that is counted, as in the 2s bands of N, O and F, is left out, so its count can be short.", "Energies are from the valence-band top, and states are counted down to −12 eV, or −17 for Cs 5p and Rb 4p. A shell may have gaps between its marks, so its centre is a mean and needn't be a level. Weight in a distant band can pull a mark far out, and the centre too.", "The shares of the highest filled and the lowest empty state are means over any states that are degenerate with them. Those within 0.3 eV can differ, since a flatter band nearby can outweigh that state.", "The empty d shell of Cs isn't projected on, so the other atoms' shares take in part of that weight.", "These states are calculated without spin–orbit coupling, which would split Br 4p, Cs 5p and Rb 4p.", "The remaining notes are on the crystal's structure and ground state.", "The gap of a halide in r²SCAN+rVV10 is typically 25 to 35% too narrow, by our tests."], "caution": "Some of these results are doubtful; see the notes after them.", "values": {"filled_shells": {"Cs 5p": {"electrons_per_atom": 5.9, "centre_eV": -5.91, "lower_mark_eV": -6.7, "upper_mark_eV": -4.5}, "Rb 4p": {"electrons_per_atom": 6.0, "centre_eV": -8.85, "lower_mark_eV": -9.3, "upper_mark_eV": -8.6}, "Br 4p": {"electrons_per_atom": 5.8, "centre_eV": -0.3, "lower_mark_eV": -0.7, "upper_mark_eV": -0.1}, "F 2p": {"electrons_per_atom": 5.9, "centre_eV": -1.22, "lower_mark_eV": -2.3, "upper_mark_eV": -0.8}}, "shares_within_0.3_eV_of_the_valence_band_top_percent": {"Br 4p": 96, "F 2p": 1, "the rest": 3}, "shares_within_0.3_eV_of_the_conduction_band_bottom_percent": {"Br 4p": 3, "the rest": 97}, "shares_of_the_highest_filled_state_percent": {"Br 4p": 97, "F 2p": 2, "the rest": 1}, "shares_of_the_lowest_empty_state_percent": {"Br 4p": 1, "the rest": 99}}, "structure": {"cell": {"a": 5.189, "c": 27.71}, "sites": [["Cs", "4d", 0, 0.5, 0.25], ["Rb", "2a", 0, 0, 0], ["Rb", "4e", 0, 0, 0.3807], ["Br", "2b", 0, 0, 0.5], ["Br", "4e", 0, 0, 0.1296], ["F", "4e", 0, 0, 0.2882]], "relaxed_in": "r²SCAN+rVV10", "starting_structure": "a calculated one from the Alexandria database"}, "ground_state": {"method": "r²SCAN+rVV10", "program": "our DFT code", "energy_above_hull_meV_per_atom": 83, "magnetic_order": "none"}, "notes_on_the_results": {"notes": ["The highest energy at which Cs 5p holds most of the states is −4.79 eV, and the next band begins 3.20 eV above that. The highest energy at which Rb 4p holds most of the states is −8.49 eV, and the next band begins 1.55 eV above that.", "The rest of the states lies in shells that aren't named, such as most elements' outer s, or in no orbital, as between the atoms. At the conduction-band bottom it is so large that the named shells are a poor description. Most metals' empty p shells aren't projected on, so their neighbours' counts and shares take in part of that weight."]}, "run_times": {"this_property": ["Our DFT code, r²SCAN+rVV10 single point with density of states (10 atoms, 5×5×5 k-mesh, 11×11×11 k-mesh for the density of states): 13 s on 16 vCPUs (AMD EPYC)."]}}